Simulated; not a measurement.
{"formula": "Cs2BaNpO6", "space_group": "Fm-3m", "property": "band gap", "method": {"name": "HSE06, without phonons or spin–orbit coupling", "program": "The DFT code, with its own PAW data", "known_error": "We have no test on such magnets, and in our tests on 44 magnetic insulators of 3d metals HSE06 missed the measured gap by 0.7 eV on average."}, "notes": ["Spin–orbit coupling, which is left out, may narrow this gap, as it does those of UO₃'s forms by 0.4 to 1.0 eV (Wei et al., 2025).", "Without it, HSE06's gaps for four of those are 0.3 to 1.3 eV wider than the measured ones.", "HSE06 with spin–orbit coupling isn't set up here for magnets.", "The remaining notes are on the crystal's structure and ground state.", "Without a U, r²SCAN can turn an insulating oxide or halide with moments into a metal.", "r²SCAN can give a metal moments that are too large, or that the real one lacks, and can choose the wrong order."], "caution": "The crystal's structure or ground state is in some doubt; see the notes after the results.", "values": {"band_gap_eV": 0.36, "gap_type": null, "least_direct_gap_eV": null, "band_gap_with_spin_orbit_eV": null, "sizes_of_the_largest_moments_within_atomic_spheres_μB": {"O": 0.16}}, "structure": {"cell": {"a": 9.256}, "sites": [["Cs", "8c", 0.25, 0.25, 0.25], ["Ba", "4a", 0, 0, 0], ["Np", "4b", 0.5, 0.5, 0.5], ["O", "24e", 0.2852, 0, 0]], "relaxed_in": "r²SCAN", "starting_structure": "a calculated one from the Alexandria database"}, "ground_state": {"method": "r²SCAN", "program": "dft", "energy_above_hull_meV_per_atom": 92, "band_gap_eV": 0.0, "band_gap_with_spin_orbit_eV": 0.0, "magnetic_order": "ferromagnetic", "kind_of_order_is_decided_in_this_method": false}, "notes_on_the_results": {"notes": ["By itself the majority spin has a gap of 3.17 eV, and the minority spin one of 0.36.", "The band edges were sought over the whole zone, but the least direct gap wasn't.", "HSE06's state is the lowest that the DFT code found in a search among other orbitals, spin states and valences, in the ground state's cell and magnetic order.", "It lies 23 meV per atom below the state that HSE06 reaches without a search, which has no gap.", "Its electrons have less symmetry than the structure, which wasn't relaxed in that state.", "A distortion would probably widen the gap.", "The search can miss a lower state, and doesn't try orders of the charges or orbitals that need a larger cell.", "The gap is from a k-mesh of 64 points, and changes by under 1% on one of 216.", "The remaining notes are on the crystal's structure and ground state.", "The magnetic order is undecided, since a rougher run with opposed spins, which are slight within the atomic spheres, ended near or below parallel spins and wasn't followed up."]}, "run_times": {"this_property": ["HSE06 single point (10 atoms, 4×4×4 k-mesh, spin-polarised): 25 s on 16 vCPUs (Intel Xeon).", "HSE06 search for a lower state of the electrons (10 atoms, 4×4×4 k-mesh, spin-polarised): 6.5 min on 16 vCPUs (Intel Xeon).", "HSE06 single point with a search for the band edges (10 atoms, 4×4×4 k-mesh, spin-polarised): 20 s on 16 vCPUs (Intel Xeon).", "HSE06 single point with a search for the band edges, on a denser k-mesh (10 atoms, 6×6×6 k-mesh, spin-polarised): 52 s on 16 vCPUs (Intel Xeon).", "Together these used 2.2 vCPU-hours."]}}